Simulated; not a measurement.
{"formula": "Ba2SrZn", "space_group": "P4/mmm", "property": "orbital make-up of the electronic states", "method": {"name": "r²SCAN, with Löwdin's projections of the states", "program": "our DFT code", "known_error": "In our tests on 61 crystals, our DFT code and VASP agreed within 0.05 eV on a centre and 1 point on a share nine times in ten, but another choice of orbitals often changes a share by 10 to 60% of itself, and typically moves a centre by 0.1 eV, or by 0.3 for an early metal's d and 0.7 for a metal's p."}, "notes": ["Our DFT code projects the states on free atoms' orbitals, made orthogonal by Löwdin's method, and our own script averages over energy, so counts and shares are approximate.", "The remaining notes are on the crystal's structure and ground state.", "r²SCAN can give a metal moments that are too large, or that the real one lacks, and can choose the wrong order."], "caution": "The crystal's structure or ground state is in some doubt; see the notes after the results.", "values": {"filled_shells": null, "shares_at_the_fermi_level_percent": null}, "structure": {"cell": {"a": 4.18, "c": 10.844}, "sites": [["Ba", "2g", 0, 0, 0.3245], ["Sr", "1c", 0.5, 0.5, 0], ["Zn", "1d", 0.5, 0.5, 0.5]], "relaxed_in": "r²SCAN", "starting_structure": "a calculated one from the Alexandria database"}, "ground_state": {"method": "r²SCAN", "program": "our DFT code", "energy_above_hull_meV_per_atom": 9, "magnetic_order": "ferromagnetic", "kind_of_order_is_decided_in_this_method": false}, "notes_on_the_results": {"notes": ["A run for this analysis departs from the ground state's: a moment differs by 0.54 μB. So one of the two isn't converged, or they are in different states. For that reason its figures, which follow, don't count as the crystal's values. Filled states per atom, of the shells that this analysis covers, with their centre, and in brackets their mean energies around the 10% and the 90% mark: Ba 5p, 6.0 electrons at −14.35 eV (−14.62 to −14.11); Zn 3d, 10.0 electrons at −7.14 eV (−7.18 to −7.11). Energies are from the Fermi level, and states are counted down to −17 eV. A shell may have gaps between its marks, and a little weight in a distant band can pull either one far out.", "A run for this analysis departs from the ground state's: a moment differs by 0.54 μB. So one of the two isn't converged, or they are in different states. For that reason its figures, which follow, don't count as the crystal's values. States at the Fermi level, per eV and per atom of each element: Ba 5d 0.858, Sr 4d 0.787 and Zn 3d 0.006. So the states there are 49% Ba 5d, 23% Sr 4d and 28% in other orbitals. The d shells of Ba and Sr are wide enough to take in part of their neighbours' states, so their shares can be too high. All the states, of both spins, per eV and atom: 0.871 at the Fermi level. Below it they average 1.296 over 0.3 eV and 0.836 over 1.5 eV, and above it 0.836 and 1.244. Within 1.5 eV of the Fermi level, and averaged over about 0.1 eV, that density is highest (1.76) at the upper end of that range. It is lowest (0.32) at the lower end of that range.", "The remaining notes are on the crystal's structure and ground state.", "The magnetic order is undecided, since no order with opposed spins was tried."]}, "run_times": {"this_property": ["Our DFT code, r²SCAN single point with density of states, 8 runs (4 atoms, 1,536-point k-mesh for the density of states, spin-polarised): from 26 s (324 k-points) to 44 s (845 k-points) on 16 vCPUs (AMD EPYC), summing to 4.4 min.", "Of these, the runs added for the analysis of the shells (methods run: r²SCAN) used 35 vCPU-minutes.", "Of these, the runs added for the analysis of the Fermi level (methods run: r²SCAN) used 36 vCPU-minutes.", "A calculation may also rest on runs that weren't added for it."]}}